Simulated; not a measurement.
{"material": "Rh(111) on Sr-ended SrHfO₃(101) (orthorhombic perovskite structure)", "family": "metal films on oxides and halides", "design": {"metal": "Rh(111)", "substrate": "SrHfO3(101):Sr"}, "interface": "Rh(111) on Sr-ended SrHfO₃(101) (orthorhombic perovskite structure)", "metal_structure": "fcc", "model": "A clean film on a clean face, at 0 K. It is strained to a common cell with at least six of its atoms to a layer, and never to a smaller one or a multiple of that, even where the two lattices match, so it usually meets the face at many different sites. The work of adhesion is the work to part them, or twice the metal's surface energy if that is less. The contact angle follows from it by the Young–Dupré equation.", "method": "r²SCAN+rVV10 with PAW at 450 eV, in the DFT code. The learned potential PET-MAD searched for the face's reconstruction and the film's placing, and DFT relaxed the lowest that it found, with the ceramic's lower half held and the film's outer layers rigid. There is no dipole correction. Each material's crystal and surface energy, and an insulator's band edges, were calculated once beforehand, and aren't among this design's timed runs.", "check_against_measurements": {"summary": "The work of adhesion was compared with published wetting, mostly read at second hand (Harding 1970, Ogino 1973, Li 1992, Gladkikh 2015, and others). Nearly all is of liquid drops, whose works were divided by 0.78, the median ratio of the liquids' measured tensions to the calculated surface energies. On 46 pairs, changes were 0.73 J/m² off, against 0.84 for predicting none, but changes of substrate alone were no better than predicting none, and Fe, Co and Ni on silica came out about 1 J/m² too low. So the least change is supported only for a change of metal. A single contact angle, fitted to all pairs, does better, at 0.60. Pairs that reacted in the laboratory were left out, though some are allowed here, such as Ti on MgO. The angle was not scored, and the height and the barrier are unchecked. Three pairs that were found later, on Y₂O₃ and BaTiO₃, were missed by 0.4 to 0.6 J/m², and leave those figures nearly as they are. Only 16 of the listed crystals were compared, so the rest are unchecked, as are films of Sb, Bi and compounds.", "properties": {"work of adhesion": {"bar": "missed, with an error in a change of 0.73 J/m² where at most 0.45 was allowed, and 73% of signs right where 80% were needed", "least_change_taken_as_resolved": "0.8 J/m²"}}, "failed": {"a work of adhesion's change between two substrates": "an error in a change of 0.68 J/m², against a bar of 0.45 and 0.60 for predicting no change"}}, "warnings": ["This face's ending names its highest atoms, or an ionic crystal's highest cation, which needn't make up its whole outer plane."], "work_of_adhesion_J_per_m2": 1.14, "work_to_part_J_per_m2": 1.14, "work_to_part_before_sides_relax_J_per_m2": 1.53, "work_to_part_by_PET_MAD_J_per_m2": 0.84, "given_back_as_sides_relax_J_per_m2": {"film": 0.28, "ceramic": 0.11}, "contact_angle_degrees": 125, "metal_surface_energy_J_per_m2": 2.67, "ceramic_surface_energy_mean_of_both_faces_J_per_m2": 1.5, "first_layer_above_highest_ceramic_atom_angstrom": 2.37, "first_layer_to_nearest_ceramic_atom": {"Rh–O": {"least_angstrom": 2.12, "mean_angstrom": 2.91, "film_atoms": 21, "film_atoms_near_the_least": 7, "near_means_within_angstrom": 0.35}, "Rh–Hf": {"least_angstrom": 4.14, "mean_angstrom": 4.71, "film_atoms": 21, "film_atoms_near_the_least": 6, "near_means_within_angstrom": 0.35}, "Rh–Sr": {"least_angstrom": 2.82, "mean_angstrom": 3.15, "film_atoms": 21, "film_atoms_near_the_least": 12, "near_means_within_angstrom": 0.35}}, "in_the_top_angstrom_of_a_cell_of_the_bare_face": "4 O and 4 Sr", "area_angstrom2": 132.8, "film_principal_strains": [0.0515, -0.0324], "angle_as_laid_between_film_shortest_in_plane_bond_and_face_shortest_repeat_degrees": 0.0, "k_mesh": [3, 2, 1], "electron_barrier_with_HSE06_edges_eV": 2.89, "ceramic_HSE06_gap_on_its_mesh_eV": 5.88, "barrier_range_over_the_middle_atoms_eV": 0.48, "barrier_definition": "The bulk's HSE06 conduction edge, lined up on the electrostatic potential at the slab's middle atoms, less the slab's r²SCAN+rVV10 Fermi level. The range is the span of those atoms' line-ups. That span is between single sites of a thin, relaxed slab, and isn't the mean's error. In 173 test designs the innermost atoms alone moved the mean by at most about 0.25 eV.", "bulk_HSE06_and_r2SCAN_edges_seconds_on_16_CPUs": 79, "crystals": ["SrHfO₃ is indexed in Pnma, with a = 5.781 Å, b = 8.139 Å, c = 5.754 Å, as DFT relaxed it. It started from the Materials Project's entry mp-3378, which PET-MAD relaxed first."], "structure_relaxed_by_PET_MAD": {"cell_angstrom": [[0.0, 8.139, 0.0], [-16.313, 0.0, 0.0], [0.0, 0.0, 30.667]], "elements": ["O", "O", "O", "O", "O", "O", "O", "O", "Hf", "Hf", "Hf", "Hf", "Hf", "Hf", "Hf", "Hf", "O", "O", "O", "O", "O", "O", "O", "O", "Sr", "Sr", "Sr", "Sr", "O", "O", "O", "O", "O", "O", "O", "O", "Sr", "Sr", "Sr", "Sr", "O", "O", "O", "O", "O", "O", "O", "O", "Hf", "Hf", "Hf", "Hf", "Hf", "Hf", "Hf", "Hf", "O", "O", "O", "O", "O", "O", "O", "O", "Sr", "Sr", "Sr", "Sr", "O", "O", "O", "O", "O", "O", "O", "O", "Sr", "Sr", "Sr", "Sr", "O", "O", "O", "O", "O", "O", "O", "O", "Hf", "Hf", "Hf", "Hf", "Hf", "Hf", "Hf", "Hf", "O", "O", "O", "O", "O", "O", "O", "O", "Sr", "Sr", "Sr", "Sr", "O", "O", "O", "O", "O", "O", "O", "O", "Sr", "Sr", "Sr", "Sr", "Rh", "Rh", "Rh", "Rh", "Rh", "Rh", "Rh", "Rh", "Rh", "Rh", "Rh", "Rh", "Rh", "Rh", "Rh", "Rh", "Rh", "Rh", "Rh", "Rh", "Rh", "Rh", "Rh", "Rh", "Rh", "Rh", "Rh", "Rh", "Rh", "Rh", "Rh", "Rh", "Rh", "Rh", "Rh", "Rh", "Rh", "Rh", "Rh", "Rh", "Rh", "Rh", "Rh", "Rh", "Rh", "Rh", "Rh", "Rh", "Rh", "Rh", "Rh", "Rh", "Rh", "Rh", "Rh", "Rh", "Rh", "Rh", "Rh", "Rh", "Rh", "Rh", "Rh", "Rh", "Rh", "Rh", "Rh", "Rh", "Rh", "Rh", "Rh", "Rh", "Rh", "Rh", "Rh", "Rh", "Rh", "Rh", "Rh", "Rh", "Rh", "Rh", "Rh", "Rh"], "positions_angstrom": [[-6.122, 2.038, 5.5], [-14.279, 2.038, 5.5], [-4.033, 4.129, 5.71], [-12.189, 4.129, 5.71], [-4.033, 8.087, 5.711], [-12.189, 8.087, 5.711], [-1.865, 6.107, 5.634], [-10.022, 6.107, 5.634], [-6.05, 0.064, 5.914], [-14.206, 0.064, 5.914], [-2.015, 8.111, 5.94], [-10.172, 8.111, 5.94], [-2.015, 4.103, 5.939], [-10.172, 4.103, 5.939], [-6.05, 4.012, 5.914], [-14.206, 4.012, 5.914], [-2.011, 2.037, 6.118], [-10.167, 2.037, 6.118], [-8.111, 0.047, 6.132], [-16.268, 0.047, 6.132], [-8.111, 4.029, 6.132], [-16.268, 4.029, 6.132], [-6.13, 6.108, 6.062], [-14.287, 6.108, 6.062], [-4.105, 6.106, 7.646], [-12.262, 6.106, 7.646], [-16.299, 6.106, 7.68], [-8.143, 6.106, 7.68], [-5.843, 3.756, 7.849], [-13.999, 3.756, 7.849], [-5.844, 0.319, 7.849], [-14.0, 0.319, 7.849], [-2.254, 7.852, 7.866], [-10.41, 7.852, 7.866], [-2.255, 4.36, 7.866], [-10.411, 4.36, 7.866], [-8.049, 2.038, 7.774], [-16.205, 2.038, 7.774], [-3.907, 2.037, 7.86], [-12.064, 2.037, 7.86], [-1.764, 2.035, 9.518], [-9.921, 2.035, 9.518], [-8.105, 4.385, 9.659], [-16.262, 4.385, 9.659], [-8.106, 7.824, 9.66], [-16.262, 7.824, 9.66], [-5.722, 6.105, 9.631], [-13.878, 6.105, 9.631], [-1.977, 0.008, 9.923], [-10.134, 0.008, 9.923], [-6.075, 0.005, 9.916], [-14.231, 0.005, 9.916], [-6.074, 4.066, 9.916], [-14.231, 4.066, 9.916], [-1.978, 4.063, 9.923], [-10.134, 4.063, 9.923], [-6.416, 2.035, 10.115], [-14.573, 2.035, 10.115], [-4.029, 0.302, 10.154], [-12.185, 0.302, 10.154], [-4.029, 3.768, 10.154], [-12.185, 3.768, 10.154], [-2.215, 6.104, 10.237], [-10.372, 6.104, 10.237], [-0.002, 6.098, 11.815], [-8.176, 6.096, 11.828], [-4.121, 6.122, 11.864], [-12.316, 6.101, 11.834], [-1.737, 3.751, 11.916], [-9.888, 3.777, 11.968], [-1.784, 0.302, 11.956], [-9.871, 0.307, 11.965], [-6.265, 7.849, 11.976], [-14.436, 7.81, 11.91], [-6.322, 4.338, 11.937], [-14.45, 4.384, 11.912], [-3.906, 2.047, 12.007], [-12.039, 2.036, 11.998], [-8.019, 2.051, 12.089], [-16.183, 2.035, 12.04], [-5.824, 2.013, 13.733], [-13.942, 2.032, 13.607], [-4.013, 4.377, 13.705], [-12.164, 4.363, 13.73], [-3.996, 7.816, 13.904], [-12.15, 7.845, 13.703], [-1.623, 6.123, 13.75], [-9.773, 6.11, 13.77], [-6.048, 8.107, 14.056], [-14.201, 8.135, 13.99], [-6.046, 4.081, 14.035], [-14.212, 4.061, 13.989], [-1.94, 0.008, 14.036], [-10.146, -0.008, 14.047], [-1.976, 4.063, 14.002], [-10.159, 4.092, 14.064], [-2.338, 2.033, 14.166], [-10.412, 2.041, 14.245], [-8.091, 0.268, 14.274], [-16.223, 0.358, 14.094], [-8.103, 3.81, 14.264], [-16.248, 3.743, 14.128], [-6.298, 6.099, 14.317], [-14.464, 6.1, 14.265], [-4.033, 6.001, 15.887], [-12.364, 6.123, 15.845], [-0.085, 5.996, 15.872], [-8.28, 6.095, 15.887], [-5.763, 3.806, 16.007], [-14.044, 3.754, 15.974], [-5.882, 0.206, 16.131], [-13.941, 0.276, 15.972], [-1.868, 7.962, 16.112], [-10.406, 7.797, 16.092], [-2.111, 4.382, 15.973], [-10.422, 4.444, 16.106], [-7.899, 2.068, 15.998], [-16.031, 2.018, 15.947], [-4.019, 2.061, 15.977], [-12.227, 2.045, 15.939], [-3.85, 14.845, 18.768], [-3.765, 9.374, 18.791], [-6.026, 8.003, 18.159], [-3.784, 12.124, 18.753], [-6.073, 10.64, 18.713], [-8.385, 8.95, 18.752], [-10.629, 7.641, 18.173], [-6.136, 13.348, 18.641], [-8.44, 11.744, 18.753], [-10.66, 10.223, 18.688], [-13.103, 8.544, 18.631], [-15.457, 7.111, 18.711], [-8.54, 14.401, 18.786], [-10.761, 12.841, 18.253], [-13.104, 11.366, 18.681], [-15.401, 9.788, 18.787], [-1.576, 8.133, 18.151], [-13.167, 14.004, 18.743], [-15.43, 12.513, 18.703], [-1.466, 10.908, 18.704], [-1.517, 13.622, 18.697], [-2.181, 15.081, 20.784], [-2.191, 9.6, 20.837], [-4.566, 8.037, 20.879], [-2.232, 12.31, 20.859], [-4.539, 10.766, 20.872], [-6.838, 9.249, 20.81], [-9.231, 7.637, 20.87], [-4.567, 13.476, 20.862], [-6.879, 11.963, 20.846], [-9.204, 10.354, 20.87], [-11.545, 8.796, 20.731], [-13.85, 7.278, 20.856], [-6.835, 14.719, 20.751], [-9.24, 13.064, 20.874], [-11.523, 11.582, 20.758], [-13.829, 9.994, 20.838], [-16.227, 8.418, 20.84], [-11.485, 14.282, 20.699], [-13.875, 12.689, 20.88], [-16.204, 11.139, 20.85], [-16.209, 13.86, 20.811], [-0.661, 7.067, 22.98], [-0.661, 9.78, 22.98], [-2.992, 8.23, 22.98], [-0.661, 12.493, 22.98], [-2.992, 10.943, 22.98], [-5.322, 9.393, 22.98], [-7.652, 7.842, 22.98], [-2.992, 13.656, 22.98], [-5.322, 12.106, 22.98], [-7.652, 10.555, 22.98], [-9.983, 9.005, 22.98], [-12.313, 7.455, 22.98], [-5.322, 14.819, 22.98], [-7.652, 13.268, 22.98], [-9.983, 11.718, 22.98], [-12.313, 10.168, 22.98], [-14.644, 8.617, 22.98], [-9.983, 14.431, 22.98], [-12.313, 12.881, 22.98], [-14.644, 11.33, 22.98], [-14.644, 14.044, 22.98], [-3.769, 14.948, 25.167], [-3.769, 9.522, 25.167], [-6.099, 7.972, 25.167], [-3.769, 12.235, 25.167], [-6.099, 10.685, 25.167], [-8.429, 9.134, 25.167], [-10.76, 7.584, 25.167], [-6.099, 13.398, 25.167], [-8.429, 11.847, 25.167], [-10.76, 10.297, 25.167], [-13.09, 8.747, 25.167], [-15.42, 7.196, 25.167], [-8.429, 14.56, 25.167], [-10.76, 13.01, 25.167], [-13.09, 11.46, 25.167], [-15.42, 9.909, 25.167], [-1.438, 8.359, 25.167], [-13.09, 14.173, 25.167], [-15.42, 12.622, 25.167], [-1.438, 11.072, 25.167], [-1.438, 13.785, 25.167]]}, "structure_relaxed_by_DFT": {"cell_angstrom": [[0.0, 8.139, 0.0], [-16.313, 0.0, 0.0], [0.0, 0.0, 30.667]], "elements": ["O", "O", "O", "O", "O", "O", "O", "O", "Hf", "Hf", "Hf", "Hf", "Hf", "Hf", "Hf", "Hf", "O", "O", "O", "O", "O", "O", "O", "O", "Sr", "Sr", "Sr", "Sr", "O", "O", "O", "O", "O", "O", "O", "O", "Sr", "Sr", "Sr", "Sr", "O", "O", "O", "O", "O", "O", "O", "O", "Hf", "Hf", "Hf", "Hf", "Hf", "Hf", "Hf", "Hf", "O", "O", "O", "O", "O", "O", "O", "O", "Sr", "Sr", "Sr", "Sr", "O", "O", "O", "O", "O", "O", "O", "O", "Sr", "Sr", "Sr", "Sr", "O", "O", "O", "O", "O", "O", "O", "O", "Hf", "Hf", "Hf", "Hf", "Hf", "Hf", "Hf", "Hf", "O", "O", "O", "O", "O", "O", "O", "O", "Sr", "Sr", "Sr", "Sr", "O", "O", "O", "O", "O", "O", "O", "O", "Sr", "Sr", "Sr", "Sr", "Rh", "Rh", "Rh", "Rh", "Rh", "Rh", "Rh", "Rh", "Rh", "Rh", "Rh", "Rh", "Rh", "Rh", "Rh", "Rh", "Rh", "Rh", "Rh", "Rh", "Rh", "Rh", "Rh", "Rh", "Rh", "Rh", "Rh", "Rh", "Rh", "Rh", "Rh", "Rh", "Rh", "Rh", "Rh", "Rh", "Rh", "Rh", "Rh", "Rh", "Rh", "Rh", "Rh", "Rh", "Rh", "Rh", "Rh", "Rh", "Rh", "Rh", "Rh", "Rh", "Rh", "Rh", "Rh", "Rh", "Rh", "Rh", "Rh", "Rh", "Rh", "Rh", "Rh", "Rh", "Rh", "Rh", "Rh", "Rh", "Rh", "Rh", "Rh", "Rh", "Rh", "Rh", "Rh", "Rh", "Rh", "Rh", "Rh", "Rh", "Rh", "Rh", "Rh", "Rh"], "positions_angstrom": [[-6.122, 2.038, 5.5], [-14.279, 2.038, 5.5], [-4.033, 4.129, 5.71], [-12.189, 4.129, 5.71], [-4.033, 8.087, 5.711], [-12.189, 8.087, 5.711], [-1.865, 6.107, 5.634], [-10.022, 6.107, 5.634], [-6.05, 0.064, 5.914], [-14.206, 0.064, 5.914], [-2.015, 8.111, 5.94], [-10.172, 8.111, 5.94], [-2.015, 4.103, 5.939], [-10.172, 4.103, 5.939], [-6.05, 4.012, 5.914], [-14.206, 4.012, 5.914], [-2.011, 2.037, 6.118], [-10.167, 2.037, 6.118], [-8.111, 0.047, 6.132], [-16.268, 0.047, 6.132], [-8.111, 4.029, 6.132], [-16.268, 4.029, 6.132], [-6.13, 6.108, 6.062], [-14.287, 6.108, 6.062], [-4.105, 6.106, 7.646], [-12.262, 6.106, 7.646], [-16.299, 6.106, 7.68], [-8.143, 6.106, 7.68], [-5.843, 3.756, 7.849], [-13.999, 3.756, 7.849], [-5.844, 0.319, 7.849], [-14.0, 0.319, 7.849], [-2.254, 7.852, 7.866], [-10.41, 7.852, 7.866], [-2.255, 4.36, 7.866], [-10.411, 4.36, 7.866], [-8.049, 2.038, 7.774], [-16.205, 2.038, 7.774], [-3.907, 2.037, 7.86], [-12.064, 2.037, 7.86], [-1.764, 2.035, 9.518], [-9.921, 2.035, 9.518], [-8.105, 4.385, 9.659], [-16.262, 4.385, 9.659], [-8.106, 7.824, 9.66], [-16.262, 7.824, 9.66], [-5.722, 6.105, 9.631], [-13.878, 6.105, 9.631], [-1.977, 0.008, 9.923], [-10.134, 0.008, 9.923], [-6.075, 0.005, 9.916], [-14.231, 0.005, 9.916], [-6.074, 4.066, 9.916], [-14.231, 4.066, 9.916], [-1.978, 4.063, 9.923], [-10.134, 4.063, 9.923], [-6.416, 2.035, 10.115], [-14.573, 2.035, 10.115], [-4.029, 0.302, 10.154], [-12.185, 0.302, 10.154], [-4.029, 3.768, 10.154], [-12.185, 3.768, 10.154], [-2.215, 6.104, 10.237], [-10.372, 6.104, 10.237], [-0.006, 6.095, 11.783], [-8.176, 6.088, 11.778], [-4.122, 6.095, 11.855], [-12.307, 6.096, 11.813], [-1.748, 3.786, 11.954], [-9.882, 3.762, 11.94], [-1.753, 0.375, 11.947], [-9.871, 0.323, 11.935], [-6.271, 7.813, 11.951], [-14.45, 7.824, 11.932], [-6.276, 4.346, 11.949], [-14.455, 4.358, 11.934], [-3.904, 2.058, 11.989], [-12.052, 2.04, 11.97], [-8.036, 2.05, 12.035], [-16.172, 2.071, 12.026], [-5.864, 2.013, 13.703], [-13.999, 2.028, 13.642], [-3.996, 4.308, 13.805], [-12.158, 4.294, 13.674], [-3.994, 7.945, 13.834], [-12.149, 7.92, 13.641], [-1.7, 6.156, 13.664], [-9.838, 6.107, 13.682], [-6.065, 8.101, 13.994], [-14.171, 8.134, 13.978], [-6.052, 4.074, 14.03], [-14.18, 4.069, 14.005], [-1.938, 0.042, 13.992], [-10.14, -0.017, 13.982], [-1.949, 4.122, 14.036], [-10.143, 4.094, 14.004], [-2.179, 2.085, 14.25], [-10.288, 2.037, 14.191], [-8.092, 0.187, 14.189], [-16.202, 0.248, 14.165], [-8.094, 3.883, 14.196], [-16.219, 3.861, 14.166], [-6.208, 6.087, 14.302], [-14.364, 6.101, 14.27], [-4.005, 6.138, 15.776], [-12.27, 6.12, 15.765], [-0.051, 6.166, 15.768], [-8.273, 6.117, 15.776], [-5.898, 3.693, 16.04], [-13.923, 3.693, 16.013], [-5.935, 0.183, 16.062], [-13.833, 0.245, 16.013], [-1.995, 7.93, 16.047], [-10.426, 7.803, 16.014], [-2.013, 4.619, 16.036], [-10.423, 4.423, 16.028], [-7.959, 2.033, 15.849], [-16.062, 2.057, 15.853], [-4.089, 1.988, 15.824], [-12.117, 2.021, 15.809], [-3.991, 14.79, 18.58], [-3.948, 9.324, 18.591], [-6.204, 7.956, 18.133], [-3.95, 12.069, 18.532], [-6.208, 10.639, 18.462], [-8.598, 8.936, 18.542], [-10.81, 7.604, 18.182], [-6.277, 13.275, 18.423], [-8.589, 11.7, 18.538], [-10.846, 10.206, 18.516], [-13.395, 8.472, 18.2], [-15.613, 7.05, 18.53], [-8.64, 14.384, 18.588], [-10.884, 12.854, 18.228], [-13.311, 11.35, 18.341], [-15.616, 9.708, 18.599], [-1.686, 8.131, 18.132], [-13.359, 13.963, 18.534], [-15.627, 12.452, 18.505], [-1.634, 10.866, 18.504], [-1.728, 13.49, 18.326], [-2.367, 14.988, 20.564], [-2.373, 9.538, 20.627], [-4.743, 7.981, 20.662], [-2.396, 12.261, 20.638], [-4.712, 10.709, 20.665], [-7.014, 9.205, 20.58], [-9.411, 7.595, 20.653], [-4.732, 13.416, 20.661], [-7.055, 11.914, 20.638], [-9.368, 10.321, 20.666], [-11.738, 8.746, 20.506], [-14.011, 7.264, 20.611], [-7.003, 14.659, 20.546], [-9.417, 13.018, 20.65], [-11.73, 11.506, 20.551], [-13.993, 9.975, 20.589], [-16.42, 8.345, 20.637], [-11.68, 14.215, 20.511], [-14.058, 12.654, 20.659], [-16.367, 11.086, 20.652], [-16.399, 13.786, 20.6], [-0.834, 7.022, 22.75], [-0.834, 9.735, 22.75], [-3.165, 8.185, 22.75], [-0.834, 12.448, 22.75], [-3.165, 10.898, 22.75], [-5.495, 9.348, 22.75], [-7.825, 7.797, 22.75], [-3.165, 13.611, 22.75], [-5.495, 12.061, 22.75], [-7.825, 10.51, 22.75], [-10.156, 8.96, 22.75], [-12.486, 7.41, 22.75], [-5.495, 14.774, 22.75], [-7.825, 13.224, 22.75], [-10.156, 11.673, 22.75], [-12.486, 10.123, 22.75], [-14.817, 8.572, 22.75], [-10.156, 14.386, 22.75], [-12.486, 12.836, 22.75], [-14.817, 11.286, 22.75], [-14.817, 13.999, 22.75], [-3.942, 14.903, 24.937], [-3.942, 9.477, 24.937], [-6.272, 7.927, 24.937], [-3.942, 12.19, 24.937], [-6.272, 10.64, 24.937], [-8.602, 9.089, 24.937], [-10.933, 7.539, 24.937], [-6.272, 13.353, 24.937], [-8.602, 11.802, 24.937], [-10.933, 10.252, 24.937], [-13.263, 8.702, 24.937], [-15.593, 7.151, 24.937], [-8.602, 14.516, 24.937], [-10.933, 12.965, 24.937], [-13.263, 11.415, 24.937], [-15.593, 9.864, 24.937], [-1.611, 8.314, 24.937], [-13.263, 14.128, 24.937], [-15.593, 12.578, 24.937], [-1.611, 11.027, 24.937], [-1.611, 13.74, 24.937]]}, "run_times": ["search of a film's placings with PET-MAD (204 atoms): 194 s on 16 vCPUs (AMD EPYC).", "r²SCAN+rVV10 relaxation of a slab, 5 runs (84 to 204 atoms): 47 to 2,510 s each on 16 vCPUs (AMD EPYC).", "r²SCAN+rVV10 levels of a slab (204 atoms): 244 s on 16 vCPUs (AMD EPYC)."]}